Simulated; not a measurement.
{"formula": "Y2Au3Ga2", "space_group": "C2/m", "property": "Mössbauer parameters", "of": {"nucleus": "197Au"}, "method": {"name": "r²SCAN", "program": "dft", "known_error": "Those of linear gold(I) were 11 to 38% too small, and those of square-planar gold(III) up to 1.9 mm/s off, most of all where the measured one is near zero."}, "notes": ["Spin–orbit coupling is left out, which can move the gradients at and beside Au. In our tests it moved some heavy elements' by next to nothing, and Bi's in Bi₂Se₃ by over half.", "Where the asymmetry is near 1, the signs and Vzz's axis say little.", "The line was fitted to shifts from −1.47 to +2.45 mm/s, so one outside that range may be further off."], "values": {"sites": {"Au1": {"isomer_shift_mm_per_s": null, "quadrupole_splitting_mm_per_s": 0.83, "Vzz_1e21_V_per_m2": 6.91, "asymmetry": 0.93, "Vzz_axis": "at 71° to its shortest bond (to Ga)"}, "Au2": {"isomer_shift_mm_per_s": null, "quadrupole_splitting_mm_per_s": -1.48, "Vzz_1e21_V_per_m2": -13.2, "asymmetry": 0.58, "Vzz_axis": "along c"}}}, "structure": {"cell": {"a": 10.531, "b": 4.08, "c": 7.175, "beta": 114.74}, "sites": [["Y", "4i", 0.3653, 0, 0.2321], ["Au", "2a", 0, 0, 0], ["Au", "4i", 0.1157, 0, 0.437], ["Ga", "4i", 0.3465, 0, 0.7922]], "relaxed_in": "r²SCAN", "starting_structure": "a calculated one from the Alexandria database"}, "ground_state": {"method": "r²SCAN", "program": "dft", "energy_above_hull_meV_per_atom": 70, "magnetic_order": "none"}, "notes_on_the_results": {"notes": ["The parameters are for atoms at rest. Velocities are for the γ ray of 77.3 keV. The splitting has the sign of eQVzz, for the ground level's tabulated quadrupole moment Q of +547 mb (Stone, IAEA, INDC(NDS)-0833, 2021). A site's number counts its element's sites in the structure's order.", "At Au1 the isomer shift comes out as +2.80 mm/s.", "At Au2 the isomer shift comes out as +3.48 mm/s.", "By Löwdin's projections in the DFT code, Au1's d orbitals hold 9.55 electrons, and dxy + dx²−y² − (dxz + dyz)/2 − dz² is −0.06, with z along the axis of Vzz; Au2's d orbitals hold 9.59 electrons, and dxy + dx²−y² − (dxz + dyz)/2 − dz² is +0.02, with z along the axis of Vzz. These counts move charge from anions to cations, so they compare only between sites with like neighbours, and to about 0.03 electron. A positive imbalance makes Vzz more positive, but uneven p orbitals, which aren't counted, often outweigh it.", "The isomer shift is against a source in Pt, from the density at the nucleus by a straight line that is fitted to the measured shifts of 12 sites. It misses those by nearly a fifth of their range, so the shift isn't given as a value."]}, "run_times": {"this_property": ["r²SCAN single point with electric field gradients (7 atoms, 2,800 k-points): 61 s on 16 vCPUs (Intel Xeon).", "r²SCAN single point with electric field gradients on a coarser k-mesh as a check (7 atoms, 1,470 k-points): 1.7 min on 4 vCPUs (Intel Xeon).", "r²SCAN single point (7 atoms, 672 k-points): 12 s on 16 vCPUs (AMD EPYC).", "Together these used 26 vCPU-minutes."]}}